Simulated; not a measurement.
{"formula": "La2MgRhO6", "space_group": "P2_1/c", "property": "surface energy and work function", "of": {"face": "(0 0 1)", "terminations": ["La2O2, with 2 O at 1.62 Å beneath it as cut", "2 O, with MgRh at 0.34 Å beneath it as cut"]}, "method": {"name": "r²SCAN on a slab", "program": "dft", "known_error": "In our r²SCAN tests on four faces of Fe and Ni, work functions were 0.25 to 1.0 eV too low, and Fe's mean surface energy matched measurement; other magnets' are untested."}, "notes": ["The slab was started in the crystal's magnetic order, and no other was tried at the face.", "The surface stress is rough: in our test on one face of a metal, it went from 0.8 to 1.9 N/m with the mesh and the thickness.", "The moments are sizes, for each element's outermost atoms, however deep those lie. Each is within a sphere whose radius is about 0.4 of its atom's shortest bond, so a change in that bond at the face changes the value by that alone.", "The cut breaks 19.1 La–O (2.41 to 2.78 Å), 3.2 Mg–O (2.04 Å) and 3.2 Rh–O (1.98 Å) bonds per nm², for the two new faces together.", "The slab's two sides differ, so its energy and stress are their means, and any pair of numbers is in the order of the terminations.", "The slab is bare and stoichiometric. A learned potential (PET-OMat) chose its cut and starting positions, from which r²SCAN relaxed it, with its middle held. A reconstruction may have been missed, and no other thickness was tried.", "The remaining notes are on the crystal's structure and ground state.", "r²SCAN can choose the wrong magnetic order, or give one to a crystal that really has none."], "caution": "The crystal's structure or ground state is in some doubt; see the notes after the results.", "values": {"mean_surface_energy_J_per_m2": 1.45, "work_function_eV": [2.91, 4.96], "mean_tensile_surface_stress_averaged_over_directions_N_per_m": 1.2, "outer_atoms_move_out_from_slab_middle_A": [{"O": 0.16, "La": -0.21}, {"O": {"least": -0.42, "greatest": -0.22}}], "moment_within_spheres_of_topmost_atoms_μB": [{"Rh": 0.04}, {"Rh": 0.65}], "their_moment_within_spheres_in_the_crystal_μB": [{"Rh": 0.51}, {"Rh": 0.51}]}, "structure": {"cell": {"a": 5.583, "b": 5.622, "c": 9.594, "beta": 125.21}, "sites": [["La", "4e", 0.2393, 0.0389, 0.7487], ["Mg", "2a", 0, 0, 0], ["Rh", "2d", 0.5, 0, 0.5], ["O", "4e", 0.1672, 0.2113, 0.4549], ["O", "4e", 0.2532, 0.7176, 0.459], ["O", "4e", 0.3319, 0.0162, 0.2538]], "relaxed_in": "r²SCAN", "starting_structure": "a measured one from the Crystallography Open Database", "slab": {"atoms": 40, "thickness_A": 15.7, "surface_cell": {"a": 5.58, "b": 5.62, "gamma": 90.0}}}, "ground_state": {"method": "r²SCAN", "program": "dft", "energy_above_hull_meV_per_atom": 0, "magnetic_order": "ferromagnetic", "kind_of_order_is_decided_in_this_method": false}, "notes_on_the_results": {"notes": ["The remaining notes are on the crystal's structure and ground state.", "The magnetic order is undecided, since the lowest states are too close to rank with confidence.", "The gap depends on the order: in r²SCAN and on the same k-points, another state, with opposed spins and no net moment, has a gap of 0.28 eV.", "Without a U, the gap in r²SCAN of a compound with moments on an open d shell can be several times too narrow.", "The ground state leaves out spin–orbit coupling, which is strong on Rh, and can change or remove the moments, and with them the order and any gap."]}, "run_times": {"this_property": ["The learned potential PET-OMat, first guess at the structure, which DFT may not use (20 atoms): 8 s on 4 vCPUs (Intel Xeon).", "The learned potential PET-OMat, screening and relaxations of candidate slabs, 3 runs (at most 96 atoms): from 83 s (1 face) to 4.5 min (14 faces) on 16 vCPUs, summing to 8.8 min.", "r²SCAN relaxation in a fixed cell, 3 runs (spin-polarised, cell with vacuum): from 5.8 min (40 atoms, 49 k-points, 10 steps) to 8.9 min (80 atoms, 20 k-points, 11 steps) on 16 vCPUs, summing to 23 min.", "r²SCAN single point, 5 runs (spin-polarised): from 52 s (20 atoms, 840 k-points) to 5.5 min (40 atoms, 100 k-points, cell with vacuum) on 16 vCPUs, summing to 14 min.", "r²SCAN single point (40 atoms, 70 k-points, spin-polarised, cell with vacuum): 11 s on one H100 GPU.", "Together these used 12 vCPU-hours and 11 s of an H100.", "These runs were for 3 cuts of its faces together."]}}